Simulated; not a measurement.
{"formula": "Sr4As3", "space_group": "Pbam", "property": "spin–orbit splittings at the band edges", "method": {"name": "r²SCAN with spin–orbit coupling", "program": "our DFT code", "known_error": "In our tests on 11 semiconductors with no atom heavier than tellurium, r²SCAN's split-off energies were typically 5% under the measured ones (in Carrier and Wei, arXiv:cond-mat/0403409), while its gaps are usually too narrow, and its spin splittings have had only one test against measurement (Sakano et al., arXiv:1205.3005)."}, "notes": ["The bands, and so the gap, were made self-consistent with spin–orbit coupling, with no atom moved.", "The crystal has an inversion, which with time reversal keeps every level twofold, so no band's spins are split.", "Coordinates of k are in the reciprocal axes of the conventional cell."], "caution": "The crystal's structure or ground state is in some doubt; see the notes after the results.", "values": {"r²SCAN_gap_without_the_coupling_eV": 0.85, "r²SCAN_gap_with_the_coupling_eV": 0.84, "valence_top_at": "Γ", "conduction_bottom_at": "zone-boundary point k = (0, 0, 0.5)", "valence_spin_splitting_meV": 0, "valence_spin_splitting_coefficient_α_eV_Å": 0, "conduction_spin_splitting_meV": 0, "conduction_spin_splitting_coefficient_α_eV_Å": 0}, "structure": {"cell": {"a": 12.158, "b": 12.76, "c": 10.953}, "sites": [["Sr", "4e", 0, 0, 0.1843], ["Sr", "4g", 0.1024, 0.2933, 0], ["Sr", "4g", 0.226, 0.5779, 0], ["Sr", "4h", 0.1241, 0.1339, 0.5], ["Sr", "8i", 0.0951, 0.7357, 0.2757], ["Sr", "8i", 0.1745, 0.4333, 0.3221], ["As", "4f", 0, 0.5, 0.1162], ["As", "4g", 0.1391, 0.8578, 0], ["As", "4h", 0.0375, 0.592, 0.5], ["As", "4h", 0.1358, 0.8863, 0.5], ["As", "8i", 0.1628, 0.1772, 0.2341]], "relaxed_in": "r²SCAN+rVV10", "starting_structure": "a measured one from the Crystallography Open Database"}, "ground_state": {"method": "r²SCAN+rVV10", "program": "our DFT code", "energy_above_hull_meV_per_atom": 0, "magnetic_order": "none"}, "notes_on_the_results": {"notes": ["Without the coupling, neither edge is a threefold level that lies clear of the other bands, so no split-off energy is given.", "The remaining notes are on the crystal's structure and ground state.", "An estimate puts this formula's other structure higher. It rests on a stored DFT result in ABINIT's r²SCAN, shifted by a fit to the scale of our DFT code's r²SCAN+rVV10. Only the shift depends on a structure that a learned potential relaxed.", "At its size, the gap in r²SCAN+rVV10 is typically 20 to 40% too narrow, by our tests, and can be under half the real one."]}, "run_times": {"this_property": ["Our DFT code, r²SCAN single point, 2 runs (56 atoms): 19 s (8 k-points) and 32 s (36 k-points) on 16 vCPUs (AMD EPYC).", "Our DFT code, r²SCAN single point with band energies (56 atoms, 3×3×3 k-mesh, bands at 47 k-points): 2.4 min on 16 vCPUs (AMD EPYC).", "Our DFT code, r²SCAN single point with band energies (56 atoms, 3×3×3 k-mesh, bands at 8 k-points): 4 s on one H100 GPU.", "Our DFT code, r²SCAN+SOC single point with band energies (56 atoms, 3×3×3 k-mesh, with a search for the band edges over many further k-points): 3.0 min on 16 vCPUs (AMD EPYC).", "Together these used 1.7 vCPU-hours and 4 s of an H100."]}}